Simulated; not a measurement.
{"formula": "GdC6N9", "space_group": "Cmcm", "property": "Bader charges", "method": {"name": "r²SCAN, with Bader's analysis of the density", "program": "our DFT code", "known_error": "In our tests on over 100 crystals, our DFT code's and VASP's mean charges of an element differed by 0.01 e in the median, and by about 0.3 e at most, in perchlorates, where our DFT code's match a calculation with all the electrons."}, "notes": ["Sites are numbered by element in the order of the structure's list, and are given only where an element's atoms differ by 0.05 e or more.", "A Bader charge is not an oxidation state: in a salt it's usually smaller, and in an alloy it also counts how the atoms share the space.", "Our own script averages the atoms' charges, and gives any maximum of the density on a bond between two like atoms of a non-metal or metalloid to those atoms.", "The remaining notes are on the crystal's structure and ground state.", "The gap in r²SCAN is typically 20 to 30% too narrow, by our tests.", "r²SCAN can choose the wrong magnetic order, or give one to a crystal that really has none."], "caution": "The crystal's structure or ground state is in some doubt; see the notes after the results.", "structure": {"cell": {"a": 7.714, "b": 11.497, "c": 10.264}, "sites": [["Gd", "4c", 0, 0.2137, 0.25], ["C", "8g", 0.1452, 0.9123, 0.25], ["C", "16h", 0.1462, 0.3562, 0.5527], ["N", "4c", 0, 0.9692, 0.25], ["N", "8f", 0, 0.3455, 0.0082], ["N", "8g", 0.2199, 0.3668, 0.25], ["N", "16h", 0.2162, 0.1378, 0.0991]], "relaxed_in": "r²SCAN", "starting_structure": "a calculated one from the Materials Project"}, "values": {"mean_charges_e": {"Gd": 2.3, "C": 1.8, "N": -1.45}, "charges_of_unlike_sites_e": {"N1": -1.5, "N2": -1.51, "N3": -1.43, "N4": -1.42}, "mean_basin_volumes_Å3": {"Gd": 14.6, "C": 7.2, "N": 18.0}}, "ground_state": {"method": "r²SCAN", "program": "our DFT code", "energy_above_hull_meV_per_atom": 288, "magnetic_order": "ferromagnetic", "kind_of_order_is_decided_in_this_method": false}, "notes_on_the_results": {"notes": ["The basins leave out 3% of the cell, where the density is under 0.001 electrons per bohr³.", "The remaining notes are on the crystal's structure and ground state.", "The magnetic order is undecided, since the lowest states are too close to rank with confidence.", "The gap depends on the order: in r²SCAN and on the same k-points, another state, with opposed spins and no net moment, has a gap that is 0.05 eV wider."]}, "run_times": {"this_property": ["Our DFT code, r²SCAN single point with Bader charges (32 atoms, 96 k-points, spin-polarised): 41 s on 16 vCPUs (AMD EPYC)."]}}